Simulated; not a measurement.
{"property": "capture of carriers at a defect's level", "host": "wurtzite AlN", "formula": "AlN", "space_group": "P6_3mc", "defect": "Ca on a site of Al next to an interstitial H", "symbol": "Ca_Al–H_i", "level": "(-1/-2)", "series": ["Capture at the levels of Ca_Al–H_i in wurtzite AlN", "Capture at the (-1/-2) level of Ca_Al in wurtzite AlN, alone and with a neighbouring defect", "Capture at the (-1/-2) level of H_i in wurtzite AlN, alone and with a neighbouring defect"], "method": "Every value is calculated by DFT, and not measured, in our plane-wave PAW DFT code. Each is under its method's name: the screened hybrid HSE06; DD-r²SCAN, which is r²SCAN with a share of 1/ε∞ = 0.236 of unscreened exact exchange; the middle-range hybrid HISS; or plain r²SCAN, whose gap is too narrow. The cell has 160 sites, on r²SCAN's lattice, with one mean-value k-point and smooth cutoffs centred on 480 eV (HSE06 and HISS) and 510 eV (DD-r²SCAN and r²SCAN). Each charge's start came from a search of many sites, shapes and spins in r²SCAN and HSE06, on an earlier build. HSE06 relaxed those starts. To find two states that a downhill path joins, one charge's structure is then given the other charge and relaxed. Each method relaxed both states at those spins, and followed each along the line through the minima, with closed shells kept unpolarised. Lower electronic states were searched for at both minima's structures, and not at the other points. The points take a looser SCF tolerance than the default, which moved a test's energy by under 0.2 meV. Where the carrier leaves its orbital on the defect, the difference of the two curves is extended as a straight line. Levels have Kumagai and Oba's correction (Phys. Rev. B 89, 195205), and count from that method's own band edges. The ions beyond the cell are added, as a second vibration that a point charge displaces, to the relaxation energies, Huang–Rhys factors, light, barriers and cross-sections. Cross-sections follow Alkauskas, Yan and Van de Walle (Phys. Rev. B 90, 075202), on each method's anharmonic curves. All take HSE06's electron–phonon coupling with the bands within 26 meV of the edge, uncorrected for the cell's charge, and a point charge's Sommerfeld factor at HSE06's harmonic mean mass. That analysis is by our own code. There is no spin–orbit coupling, dispersion term, vibrational entropy or narrowing of the gap by vibrations.", "lab_check": {"result": "This kind missed most of the marks that were set before it was compared with measurements. Only its levels passed. The figures are HSE06's, mostly for Si, Ge and GaN, and no gate oxide or silicon nitride was checked.", "levels": "Passed in HSE06 and DD-r²SCAN, and missed in the other two. 55 of 57 were found, and missed by 0.13 eV on average (10% of the gap), and by up to 0.67. DD-r²SCAN's missed by 0.13, HISS's by 0.18 and r²SCAN's by 0.28. Differences within a host missed by 0.14 eV, which is 90% of their mean size, though those over 0.2 eV had the right sign in 93% of pairs. The only three in oxides (Ga₂O₃ and ZnO) were all about 0.4 eV too shallow (34 to 71% of their depth). HSE06's gaps of GaN and AlN are 8% too narrow, and the other hybrids' 5 to 16% too wide. Oxides' gaps may be further off.", "relaxation_energies": "Missed. 20 were too large by 0.17 eV on average (53% of the measured mean), as an offset and not a factor, and the other hybrids' were larger still. In GaN about 0.07 eV of that comes from how the measured ones are defined. Changes within a host were good to 28%, and those over 0.1 eV had the right sign in 96% of pairs. Ten phonon energies were 37% too low, largely as they leave out the ions beyond the cell.", "light": "Missed. All 16 energies were too low, by 0.45 eV on average (17%; DD-r²SCAN's missed by 12% and HISS's by 11%) and by up to 1.3 in ZnO, though changes over 0.2 eV within a host all had the right sign. Ten widths in GaN were within 11% on average, but their order was unreliable.", "cross_sections": "Missed badly. 30 of 44 got a value. The 16 that release under three times their relaxation energy were off by a median factor of 10, and by up to 10⁵. The other 14 were off by a median factor of about 6,000, and by up to 10¹⁰ or more, nearly all too low, as were all 7 at attractive centres.", "barriers": "Missed. The cross-sections' own had a value for only 11, which missed by 0.02 eV on average, or as much as their size. Of the 16 classical barriers on the curves, 8 were under 0.1 eV, and the rest were 0.12 to 2.3 eV. So a high barrier or a small cross-section here doesn't show that the real capture is slow."}, "known_error": "A random sample, of 69 levels of 25 defects, was repeated in HSE06 in a cell about twice as large, at one k-point. In gaps over 2 eV the levels moved by 0.3% of the gap on average, the relaxation energies by 1.5% of their mean and the barriers by 5% of theirs. In narrower gaps those were 1.3%, 7% and 27%, the last mostly in a few cases. Cross-sections typically moved under twofold, but at worst by over 10⁵ (in Ge). By the later, fuller set of those repeats, about one in nine distances between the minima, and one in seven Huang–Rhys factors, moved by 10% or more. Searching 26 crossings in all coordinates changed their barriers by about 20% of their mean, and lowered 5 by over 0.1 eV. In a small cell, VASP's HSE06 repeated 172 sums of the two relaxation energies to 0.3% of their mean in the wider gaps, and to 0.5% in the narrower. In one more it ended in another electronic state, and was 55% higher. A barrier that rests on an extended curve is rough. Searching 61 defects again, with three times the random moves, found a lower state at 7 of their 183 stable charges (4%).", "definitions": "Q is the mass-weighted distance along the straight line from the higher charge's minimum (x = 0) to the lower's (x = 1). A charge's relaxation energy is its energy at the other's structure above its own minimum. Its phonon energy is from the cell's curvature along Q about that minimum, and its Huang–Rhys factor counts the phonons in its relaxation. A barrier on the curves is the least classical energy at which the two states meet, with the carrier at its band's edge. Tunnelling or a crossing off the line can make a real activation energy far lower, and a repulsive centre's field adds to it. Marcus's is (released − λ)²/4λ, for the mean relaxation energy λ, where the two are within twofold. A capture is inverted if it releases more than the final charge's relaxation energy. Light's energies are vertical ones, between the level and that band's edge. They're given where they lie in the gap and both charges keep the carrier on the defect, and don't show that it glows. A width is at half height, for a Gaussian. It takes one vibration along the line for all those in the cell, and so is narrower than they would give wherever soft and stiff ones both take part. A cross-section is for direct capture by many phonons alone, into one final structure, and is the coefficient over √(3kT/m), with the density-of-states mass. It leaves out capture through excited or hydrogen-like states, other vibrations, Auger capture and light, so a real one can be far larger. The carrier is taken to be in its band, though many oxides trap holes by themselves. A host's atom between the sites, with an empty site beside it, has sometimes just swung aside by about 1 Å, with its bonds whole. A small v is a vacancy.", "notes_with_values_in_HSE06_unless_they_name_another_method": ["Some of these results are doubtful; see the notes after them."], "band_gap_eV": {"HSE06": 5.59, "DD-r²SCAN": 6.65, "HISS": 6.62, "r²SCAN": 4.91}, "level_above_valence_band_eV": {"HSE06": 2.82, "DD-r²SCAN": 3.31, "HISS": 3.21, "r²SCAN": 2.32}, "distance_between_the_minima_u½Å": {"HSE06": 1.58, "DD-r²SCAN": 1.61, "HISS": 1.63, "r²SCAN": 1.52}, "longest_move_of_an_atom_Å": {"HSE06": 0.25, "DD-r²SCAN": 0.26, "HISS": 0.27, "r²SCAN": 0.24}, "part_of_each_relaxation_energy_from_ions_beyond_the_cell_eV": 0.2, "states": [{"charge": -1, "net_spin_μB": 1, "structure_in_HSE06": "One Ca lies on a 4-fold site of Al, with 4 N at 2.19 to 2.24 Å and 1 H at 2.27 Å. One H lies between the sites, with 3 Al at 2.00 to 2.09 Å, 4 N at 2.13 to 2.29 Å and 1 Ca at 2.27 Å. Those two atoms are 2.27 Å apart.", "relaxation_energy_eV": {"HSE06": 1.12, "DD-r²SCAN": 1.21, "HISS": 1.29, "r²SCAN": 1.0}, "phonon_energy_meV": {"HSE06": 56, "DD-r²SCAN": 57, "HISS": 59, "r²SCAN": 54}, "Huang_Rhys_factor": {"HSE06": 18.0, "DD-r²SCAN": 19.0, "HISS": 20.0, "r²SCAN": 16.0}}, {"charge": -2, "net_spin_μB": 0, "structure_in_HSE06": "One Ca lies on a 4-fold site of Al, with 4 N at 2.20 to 2.27 Å and 1 H at 2.38 Å. One H lies between the sites, with 3 Al at 1.80 to 1.81 Å. Those two atoms are 2.38 Å apart.", "relaxation_energy_eV": {"HSE06": 1.37, "DD-r²SCAN": 1.48, "HISS": 1.54, "r²SCAN": 1.28}, "phonon_energy_meV": {"HSE06": 65, "DD-r²SCAN": 67, "HISS": 68, "r²SCAN": 65}, "Huang_Rhys_factor": {"HSE06": 20.0, "DD-r²SCAN": 21.0, "HISS": 21.0, "r²SCAN": 18.0}}], "electron_capture": {"reaction": "Ca_Al–H_i(-1) + e⁻ → Ca_Al–H_i(-2)", "centre": "repulsive", "energy_released_eV": {"HSE06": 2.78, "DD-r²SCAN": 3.34, "HISS": 3.41, "r²SCAN": 2.58}, "Marcus's_barrier_eV": {"HSE06": 0.47, "DD-r²SCAN": 0.74, "HISS": 0.7, "r²SCAN": 0.46}, "emitted_light_eV": {"HSE06": 1.41, "DD-r²SCAN": 1.86, "HISS": 1.87, "r²SCAN": 1.3}, "its_width_at_0_K_eV": {"HSE06": 0.73, "DD-r²SCAN": 0.76, "HISS": 0.77, "r²SCAN": 0.71}, "absorbed_light_that_frees_the_carrier_eV": {"HSE06": 3.9, "DD-r²SCAN": 4.55, "HISS": 4.7, "r²SCAN": 3.58}, "direct_multiphonon_cross_section_at_300_K_cm²": {"HSE06": 8.5e-20, "DD-r²SCAN": 1.6e-21, "HISS": 1.8e-21, "r²SCAN": 1.9e-19}, "its_range_among_the_hybrids_in_decades": 1.7, "in_HSE06": {"coupling_eV_per_u½Å": 0.063, "coupling_taken_at": "Ca_Al–H_i(-2)", "Sommerfeld_factor_at_300_K": 0.0077, "coefficient_at_300_K_cm³_per_s": 1.8e-12, "cross_section_cm²": {"150 K": 9e-21, "450 K": 4.4e-19}, "its_activation_energy_near_300_K_eV": 0.1}}, "hole_capture": {"reaction": "Ca_Al–H_i(-2) + h⁺ → Ca_Al–H_i(-1)", "centre": "attractive", "energy_released_eV": {"HSE06": 2.82, "DD-r²SCAN": 3.31, "HISS": 3.21, "r²SCAN": 2.32}, "barrier_rests_on_an_extended_curve_in": "HSE06, DD-r²SCAN, HISS and r²SCAN", "Marcus's_barrier_eV": {"HSE06": 0.49, "DD-r²SCAN": 0.72, "HISS": 0.57, "r²SCAN": 0.31}, "emitted_light_eV": {"HSE06": 1.69, "DD-r²SCAN": 2.1, "HISS": 1.92, "r²SCAN": 1.33}, "its_width_at_0_K_eV": {"HSE06": 0.6, "DD-r²SCAN": 0.62, "HISS": 0.65, "r²SCAN": 0.56}, "absorbed_light_that_frees_the_carrier_eV": {"HSE06": 4.18, "DD-r²SCAN": 4.79, "HISS": 4.75, "r²SCAN": 3.6}, "doubts_on_the_cross_section": "With the coupling at Ca_Al–H_i(-2) instead, HSE06 gives 2.1e-21 cm². An attractive centre often captures much faster through its hydrogen-like states.", "direct_multiphonon_cross_section_at_300_K_cm²": {"HSE06": 2.4e-20, "DD-r²SCAN": 1.2e-22, "HISS": 5.2e-21, "r²SCAN": 9.1e-19}, "its_range_among_the_hybrids_in_decades": 2.3, "in_HSE06": {"coupling_eV_per_u½Å": 0.013, "coupling_taken_at": "Ca_Al–H_i(-1)", "Sommerfeld_factor_at_300_K": 32.0, "coefficient_at_300_K_cm³_per_s": 2.2e-13, "cross_section_cm²": {"150 K": 2.6e-20, "450 K": 4.7e-20}, "its_activation_energy_near_300_K_eV": 0.02}}, "agreement_between_methods": {"the_level_lies": {"in the gap's upper half": "HSE06", "in the gap's lower half": "DD-r²SCAN, HISS and r²SCAN"}, "the_lower_barrier_on_the_curves_is": {"the electron's": "HSE06, DD-r²SCAN, HISS and r²SCAN"}, "the_electron's_capture_is": {"inverted": "HSE06, DD-r²SCAN, HISS and r²SCAN"}, "the_hole's_capture_is": {"inverted": "HSE06, DD-r²SCAN, HISS and r²SCAN"}, "range_of_λ_among_the_hybrids_as_percent_of_its_mean": 13}, "atoms_in_HSE06": {"orbital_that_takes_the_carrier": "By Löwdin's projections at x = 0.5 and one k-point, which can make like atoms differ, it has 39% on H1 (mostly s), 10% on N1 (mostly p), 10% on N2 (mostly p) and 7% on N6 (mostly p), and 2% on the half of the atoms that is furthest from the defect.", "bonds_and_near_distances_that_change_most_Å_from_-1_to_-2": ["Al3–H1 2.094 → 1.812", "Al2–H1 2.003 → 1.807", "Al1–H1 1.998 → 1.804", "Ca1–H1 2.271 → 2.379", "N10–Al3 1.902 → 1.992", "Al1–N9 1.900 → 1.977"], "columns": "atom | place at x = 0, in Å from the defect's middle | move to x = 1, in Å | moments at x = 0 and 1, in μB | Bader charges likewise", "nearest_atoms": ["Ca1 | -0.73 0.42 0.76 | 0.06 -0.04 -0.07 | 0.03 0.00 | 1.43 1.43", "H1 | 0.73 -0.42 -0.76 | 0.05 -0.03 -0.24 | 0.30 0.00 | -0.25 -0.84", "Al1 | -0.71 -1.41 -1.72 | 0.09 0.05 0.05 | 0.05 0.00 | 2.48 2.48", "Al2 | 0.87 1.33 -1.71 | 0.00 -0.10 0.05 | 0.04 0.00 | 2.48 2.48", "Al3 | 2.36 -1.36 -1.69 | -0.11 0.06 0.05 | 0.04 0.00 | 2.48 2.49", "N1 | -0.73 -1.69 0.12 | -0.03 -0.05 0.04 | 0.11 0.00 | -2.33 -2.39", "N2 | 1.09 1.49 0.12 | 0.03 0.05 0.04 | 0.11 0.00 | -2.33 -2.39", "N3 | 2.40 -1.38 0.23 | 0.01 -0.01 0.05 | 0.05 0.00 | -2.45 -2.47", "N4 | -2.54 1.48 0.11 | 0.02 -0.01 0.01 | 0.00 0.00 | -2.40 -2.40", "N5 | -0.73 0.43 3.00 | 0.00 0.00 -0.04 | 0.00 0.00 | -2.41 -2.41", "N6 | -0.76 0.45 -2.26 | -0.05 0.03 -0.04 | 0.06 0.00 | -2.45 -2.47", "N7 | 2.41 0.42 -2.33 | 0.04 0.03 -0.04 | 0.03 0.00 | -2.47 -2.48", "N8 | 0.85 -2.30 -2.33 | 0.00 -0.05 -0.04 | 0.03 0.00 | -2.47 -2.48", "N9 | -2.30 -2.27 -2.31 | 0.02 0.02 0.02 | 0.00 0.00 | -2.48 -2.48", "N10 | 3.92 -2.26 -2.28 | -0.04 0.02 0.02 | 0.00 0.00 | -2.48 -2.48"]}, "curves_in_HSE06": {"columns": "x | Q in u½Å | the cell's energy in eV above its own minimum, of Ca_Al–H_i(-1) | of Ca_Al–H_i(-2). Brackets mark a point that the curve leaves out, as one charge's electrons are changing their state there or before it, and a dash one that wasn't obtained.", "points": ["-1.69 | -2.68 | 2.588 | (6.603)", "-1.23 | -1.95 | 1.394 | 4.950", "-0.80 | -1.27 | 0.598 | 3.449", "-0.39 | -0.61 | 0.140 | 2.154", "0.00 | 0.00 | 0.000 | 1.168", "0.25 | 0.40 | 0.058 | 0.674", "0.50 | 0.79 | 0.233 | 0.307", "1.00 | 1.58 | 0.924 | 0.000", "1.34 | 2.12 | 1.628 | 0.149", "1.67 | 2.65 | (2.413) | 0.609", "2.01 | 3.18 | – | 1.408", "2.36 | 3.74 | – | 2.607"]}, "host_crystal": {"primitive_cell_Å": ["3.1071 0.0000 0.0000", "-1.5536 2.6908 0.0000", "0.0000 0.0000 4.9789"], "supercell_matrix": [[-4, 0, 0], [1, -2, 2], [2, 5, 0]], "nearest_image_Å": 12.4, "means_over_directions_in_r²SCAN": {"optical_permittivity": 4.24, "static_permittivity": 8.23, "mean_longitudinal_optical_phonon_meV": 113}, "masses_of_one_band_and_valley_in_HSE06": {"electron": {"density_of_states": 0.3, "harmonic_mean": 0.3}, "hole": {"density_of_states": 1.6, "harmonic_mean": 0.64}}}, "notes_on_the_results": {"notes_with_values_in_HSE06_unless_they_name_another_method": ["Ca_Al–H_i(-1) is never the lowest charge (a negative U), by at least 1.34 eV: 0 and -2 are equal at 4.16 eV from the valence band's edge.", "In the search for starts this pair at -2 lay above its separated parts at every Fermi level, so there it isn't bound, and would last only while they can't move."]}, "run_times": ["HSE06 relaxation and search for lower electronic states in our DFT code, 3 runs (161 atoms): 17 to 32 s each on one H100.", "HSE06 in our DFT code: both charges' relaxations, the points of both curves, and the searches for lower electronic states (161 atoms): 145 s on one H100.", "HSE06 relaxation of the perfect supercell, and band edges in the primitive cell, in our DFT code (160 atoms): 16 s on one H200.", "HSE06 electron–phonon couplings with the band edges in our DFT code (161 atoms): 84 s on one H100.", "DD-r²SCAN in our DFT code: both charges' relaxations, the points of both curves, and the searches for lower electronic states (161 atoms): 141 s on one H100.", "DD-r²SCAN relaxation of the perfect supercell, and band edges in the primitive cell, in our DFT code (160 atoms): 17 s on one H200.", "HISS in our DFT code: both charges' relaxations, the points of both curves, and the searches for lower electronic states (161 atoms): 224 s on one H100.", "HISS relaxation of the perfect supercell, and band edges in the primitive cell, in our DFT code (160 atoms): 34 s on one H200.", "r²SCAN in our DFT code: both charges' relaxations, the points of both curves, and the searches for lower electronic states (161 atoms): 442 s on 32 vCPUs (AMD EPYC 9755).", "r²SCAN relaxation of the perfect supercell, and band edges in the primitive cell, in our DFT code (160 atoms): 12 s on one H200."]}